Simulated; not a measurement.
{"material": "Hf6CoBi2", "space_group": "P-62m (189)", "method": "Plane-wave PAW DFT in our DFT code, on a perfect, fully ordered crystal, which may really be disordered, or stable only at another pressure or temperature. The main method, r²SCAN, relaxed it at 0 K within its space group, and searched its primitive cell for a lower electronic or magnetic state. Its Fermi surface is in r²SCAN, PBEsol, LAK (the meta-GGA of Lebeda, Aschebrock and Kümmel), HSE06 and r²SCAN with spin–orbit coupling, all from that structure and any moments, with no further search. Spin–orbit coupling is left out unless it's named. The interpolated bands were cut into sheets at a row of energies, for a thermal mean at 295 K, and Chambers's formula was summed over the electrons' semiclassical orbits on them, without magnetic breakdown. Except in any section on phonons, the scattering isn't calculated. Every state is assumed to have either the same mean free path λ or the same relaxation time, whose size then cancels from the weak-field Hall coefficient. The Hall tensors for assumed scattering in r²SCAN, PBEsol, LAK, HSE06 and r²SCAN with spin–orbit coupling, at 295 and 0 K, and any bands' parts of them, come instead from further runs, in which our own code summed the weak-field limit of Chambers's formula over the sheets' triangles, with no orbits. Those sheets were cut at the usual accuracy.", "definitions": "The Hall tensor R is that of E = (R B) × J, and is negative for electrons. Its mean is a third of its trace. The Hall density is 1/|eR|, from that mean, and counts the carriers only for a single round pocket. ρλ is the resistivity times an equal path, and its mean is that of the mean conductivity. The Hall mobility is the size of the mean R over the mean resistivity, so in an anisotropic metal it mixes directions. It's left out where the anisotropy is extreme, or puts it above the mobility for every choice of axes. The ballistic conductance is per area of the named plane. x lies along a, y in the plane of a and b, and z at right angles to both.", "tests": "Our tests, as shares of a Hall tensor's largest component (or of 0.5e-10 m³/C, if that is more), for assumed scattering: in the main method, finer meshes and sheets moved about 4,000 metals' tensors at 0 K by a median 0.3%, about one in 100 by over 10%, and the worst by 56%. Our own sum over the triangles stands in for the orbits where the usual sheets failed, where ρλ differs over tenfold between directions, or where the tensors at 0 and 295 K lie very far apart. In PBEsol, VASP with BoltzTraP2 repeated 131 cells of up to 8 atoms within a median 2.5% for equal paths and 5% for equal times, though a tenth were over about 20% off, and the worst 73%. The finer settings moved the mean transverse magnetoresistance at 100 T nm by a median 0.3% of itself and up to 20%, where it's over 0.001%. HSE06's k-mesh is twice as coarse as the others', and neither it nor the phonons' meshes were tested.", "lab_check": "Our Hall coefficients missed their lab check, which was fixed beforehand for equal paths. In 15 nonmagnetic compounds at room temperature, two of them silicides and none an aluminide, the main method's differed from the measured ones by a median 59%, with one sign wrong, and 5 of 14 elements' signs were wrong too. For equal times the compounds' differed by 57%, with no sign wrong. With the phonons' own scattering they differed by 39%, with no sign wrong, in the 14 that gave a value. Most of the measurements are of films or were read off figures, and three doubtful ones were left out. Other studies of three of our worst misses, which we looked for only afterwards, differ from those used by up to tenfold and lie nearer to ours, so these figures may overstate our errors up to twofold.", "doubts": ["Some of these results are doubtful; see the notes after them."], "with_the_phonons'_scattering": "Its phonons weren't calculated, so its stability is unchecked too.", "Hall_coefficient_at_295_K_for_assumed_scattering_1e-10_m3_C": {"r²SCAN": {"equal_mean_free_paths": {"field along a": -2.14, "field along c": 37.1, "mean": 10.9}, "equal_relaxation_times": {"field along a": -1.96, "field along c": 35.2, "mean": 10.4}}, "PBEsol": {"equal_mean_free_paths": {"field along a": -2.06, "field along c": 30.7, "mean": 8.88}, "equal_relaxation_times": {"field along a": -1.85, "field along c": 29.9, "mean": 8.74}}, "LAK": {"equal_mean_free_paths": {"field along a": -2.18, "field along c": 46.3, "mean": 14.0}, "equal_relaxation_times": {"field along a": -1.97, "field along c": 41.0, "mean": 12.4}}, "HSE06": {"equal_mean_free_paths": {"field along a": -2.36, "field along c": 50.7, "mean": 15.3}, "equal_relaxation_times": {"field along a": -2.21, "field along c": 44.3, "mean": 13.3}}, "r²SCAN with spin–orbit coupling": {"equal_mean_free_paths": {"field along a": -2.18, "field along c": 41.1, "mean": 12.2}, "equal_relaxation_times": {"field along a": -2.1, "field along c": 39.4, "mean": 11.7}}}, "its_mean_for_equal_paths": {"sign": "All 5 methods with a value have it positive, though they share that assumption.", "range_across_methods_1e-10_m3_C": 6.42, "as_percent_of_their_mean_size": 52.0}, "from_that_mean": {"r²SCAN": {"sign": "as of holes", "Hall_density_1e22_per_cm3": 0.57, "Hall_density_per_atom": 0.121}, "PBEsol": {"sign": "as of holes", "Hall_density_1e22_per_cm3": 0.703, "Hall_density_per_atom": 0.149, "Hall_mobility_for_each_nm_of_path_cm2_V_s": 4.89}, "LAK": {"sign": "as of holes", "Hall_density_1e22_per_cm3": 0.446, "Hall_density_per_atom": 0.0948}, "HSE06": {"sign": "as of holes", "Hall_density_1e22_per_cm3": 0.407, "Hall_density_per_atom": 0.0864}, "r²SCAN with spin–orbit coupling": {"sign": "as of holes", "Hall_density_1e22_per_cm3": 0.51, "Hall_density_per_atom": 0.108}}, "by_band_in_r²SCAN_for_equal_paths": {"about": "The bands near the Fermi level, upwards in energy, but for those with next to no part. Two that a screw axis sticks together on a face of the zone count as one.", "bands": [{"percent_of_the_conductivity": 19.4, "part_of_the_mean_Hall_coefficient_1e-10_m3_C": 1.04}, {"percent_of_the_conductivity": 18.7, "part_of_the_mean_Hall_coefficient_1e-10_m3_C": -0.291}, {"percent_of_the_conductivity": 18.9, "part_of_the_mean_Hall_coefficient_1e-10_m3_C": 0.355}, {"percent_of_the_conductivity": 22.9, "part_of_the_mean_Hall_coefficient_1e-10_m3_C": 5.87}, {"percent_of_the_conductivity": 20.1, "part_of_the_mean_Hall_coefficient_1e-10_m3_C": 3.97}]}, "magnetoresistance": {"about": "The rise of the resistivity in a field, in % and to no finer than 0.001, for equal paths. It depends only on the field times the path. A mean is over fields and currents along x, y and z. These values have no lab check.", "transverse_mean": {"r²SCAN": {"100 T nm": 0.69, "1000 T nm": 28.0}, "PBEsol": {"100 T nm": 0.75, "1000 T nm": 29.0}, "LAK": {"100 T nm": 0.66, "1000 T nm": 27.0}, "HSE06": {"100 T nm": 0.66, "1000 T nm": 26.0}, "r²SCAN with spin–orbit coupling": {"100 T nm": 1.0, "1000 T nm": 31.0}}, "longitudinal_mean": {"r²SCAN": {"100 T nm": 0.44, "1000 T nm": 20.0}, "PBEsol": {"100 T nm": 0.46, "1000 T nm": 20.0}, "LAK": {"100 T nm": 0.4, "1000 T nm": 19.0}, "HSE06": {"100 T nm": 0.42, "1000 T nm": 19.0}, "r²SCAN with spin–orbit coupling": {"100 T nm": 0.5, "1000 T nm": 21.0}}, "in_r²SCAN_at_100_T_nm": {"field along x": {"current along x": 0.67, "current along y": 1.6, "current along z": 0.015}, "field along y": {"current along x": 1.6, "current along y": 0.64, "current along z": 0.015}, "field along z": {"current along x": 0.47, "current along y": 0.47, "current along z": 0.001}}}, "Fermi_surface": {"r²SCAN": {"rho_lambda_1e-16_ohm_m2": {"along a": 65.4, "along c": 7.52, "mean": 18.3}, "mean_speed_1e5_m_s": 4.04, "ballistic_conductance_1e15_S_m2": {"(0001)": 0.722, "(10-10)": 0.183, "(11-20)": 0.183, "(10-11)": 0.642}}, "PBEsol": {"rho_lambda_1e-16_ohm_m2": {"along a": 59.0, "along c": 7.61, "mean": 18.2}, "mean_speed_1e5_m_s": 3.72, "ballistic_conductance_1e15_S_m2": {"(0001)": 0.72, "(10-10)": 0.195, "(11-20)": 0.197, "(10-11)": 0.64}}, "LAK": {"rho_lambda_1e-16_ohm_m2": {"along a": 73.3, "along c": 7.43, "mean": 18.5}, "mean_speed_1e5_m_s": 4.2, "ballistic_conductance_1e15_S_m2": {"(0001)": 0.725, "(10-10)": 0.17, "(11-20)": 0.169, "(10-11)": 0.643}}, "HSE06": {"rho_lambda_1e-16_ohm_m2": {"along a": 76.6, "along c": 7.4, "mean": 18.6}, "mean_speed_1e5_m_s": 5.02, "ballistic_conductance_1e15_S_m2": {"(0001)": 0.723, "(10-10)": 0.161, "(11-20)": 0.16, "(10-11)": 0.643}}, "r²SCAN with spin–orbit coupling": {"rho_lambda_1e-16_ohm_m2": {"along a": 70.9, "along c": 7.46, "mean": 18.5}, "mean_speed_1e5_m_s": 3.95, "ballistic_conductance_1e15_S_m2": {"(0001)": 0.723, "(10-10)": 0.171, "(11-20)": 0.17, "(10-11)": 0.642}}}, "at_0_K": {"Hall_coefficient_1e-10_m3_C": {"r²SCAN": {"equal_mean_free_paths": {"field along a": -2.13, "field along c": 36.2, "mean": 10.6}, "equal_relaxation_times": {"field along a": -1.85, "field along c": 35.0, "mean": 10.4}}}, "largest_change_of_a_component_with_finer_meshes_and_sheets_in_r²SCAN": {"equal_mean_free_paths": {"1e-10_m3_C": 0.14, "percent_of_the_largest_component": 0.4}, "equal_relaxation_times": {"1e-10_m3_C": 0.12, "percent_of_the_largest_component": 0.3}}}, "copper_calculated_likewise": {"Hall_coefficient_at_295_K_1e-10_m3_C": {"with_the_phonons'_scattering": {"r²SCAN": -0.399, "PBEsol": -0.389, "RPBE": -0.477}, "equal_mean_free_paths": {"r²SCAN": -0.357, "PBEsol": -0.358, "LAK": -0.35, "HSE06": -0.375}, "equal_relaxation_times": {"r²SCAN": -0.452, "PBEsol": -0.453, "LAK": -0.444, "HSE06": -0.472}}, "transverse_magnetoresistance_at_100_T_nm_percent": {"r²SCAN": 0.027, "PBEsol": 0.027, "LAK": 0.027, "HSE06": 0.028}}, "structure_in_r²SCAN": {"conventional_cell": {"lengths_A": [7.8067, 7.8067, 3.6204], "angles_deg": [90.0, 90.0, 120.0]}, "primitive_vectors_A": [[7.8067, 0.0, 0.0], [-3.9034, 6.7608, 0.0], [0.0, 0.0, 3.6204]], "fractional_sites": [["Hf", 0.3886, 0.0, 0.0], ["Hf", 0.0, 0.3886, 0.0], ["Hf", 0.6114, 0.6114, 0.0], ["Hf", 0.7661, 0.0, 0.5], ["Hf", 0.0, 0.7661, 0.5], ["Hf", 0.2339, 0.2339, 0.5], ["Co", 0.0, 0.0, 0.0], ["Bi", 0.3333, 0.6667, 0.5], ["Bi", 0.6667, 0.3333, 0.5]]}, "notes_on_the_results": {"doubts": ["In HSE06 the program warned of a possible lower state, with a gap or unpaired spins, though true metals can get that warning too. None was searched for.", "In r²SCAN its ρλ differs 8.7-fold between directions, so a polycrystal's Hall coefficient can lie far from this mean."]}, "run_times": ["r²SCAN relaxation of the crystal, with a search for lower electronic states, in our DFT code (9 atoms): 183 s on 32 vCPUs (AMD EPYC).", "r²SCAN Fermi sheets at 295 K, with their orbits in a magnetic field, in our DFT code (9 atoms): 172 s on 16 vCPUs (Intel Xeon).", "r²SCAN Fermi sheets at 0 K, with their orbits in a magnetic field, in our DFT code, 2 runs (9 atoms): 81 to 136 s each on 16 vCPUs (Intel Xeon).", "PBEsol Fermi sheets at 295 K, with their orbits in a magnetic field, in our DFT code (9 atoms): 86 s on 16 vCPUs (AMD EPYC 9755).", "LAK Fermi sheets at 295 K, with their orbits in a magnetic field, in our DFT code (9 atoms): 60 s on 16 vCPUs (AMD EPYC).", "HSE06 Fermi sheets at 295 K, with their orbits in a magnetic field, in our DFT code (9 atoms): 287 s on 16 vCPUs (Intel Xeon).", "r²SCAN with spin–orbit coupling Fermi sheets at 295 K, with their orbits in a magnetic field, in our DFT code (9 atoms): 626 s on 16 vCPUs (Intel Xeon).", "r²SCAN Fermi sheets at 295 K, for the sum over their triangles, in our DFT code (9 atoms): 107 s on 16 vCPUs (Intel Xeon).", "PBEsol Fermi sheets at 295 K, for the sum over their triangles, in our DFT code (9 atoms): 54 s on 16 vCPUs (AMD EPYC).", "LAK Fermi sheets at 295 K, for the sum over their triangles, in our DFT code (9 atoms): 111 s on 16 vCPUs (AMD EPYC).", "HSE06 Fermi sheets at 295 K, for the sum over their triangles, in our DFT code (9 atoms): 887 s on 16 vCPUs (Intel Xeon).", "r²SCAN with spin–orbit coupling Fermi sheets at 295 K, for the sum over their triangles, in our DFT code (9 atoms): 333 s on 16 vCPUs (AMD EPYC).", "r²SCAN Fermi sheets at 0 K, for the sum over their triangles, in our DFT code (9 atoms): 62 s on 16 vCPUs (AMD EPYC)."]}